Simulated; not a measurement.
{"formula": "In3AlAs4", "space_group": "P-43m", "property": "quasiparticle band gap", "method": {"name": "G₀W₀ from r²SCAN, without phonons or spin–orbit coupling, but for the values that name the coupling", "program": "dft", "known_error": "In our tests on 16 semiconductors with heavy atoms, none an oxide, G₀W₀ from r²SCAN missed the measured band gap by 0.2 eV on average without spin–orbit coupling, and by 0.13 with it."}, "notes": ["For the gap with spin–orbit coupling, each band edge is moved as the coupling moves it in r²SCAN.", "The DFT code gives the quasiparticle levels, and our own scripts extrapolate them in plane waves and k-points and interpolate them onto a denser mesh of k-points."], "values": {"band_gap_eV": 1.1, "gap_type": "direct", "valence_top_at": "Γ", "conduction_bottom_at": "Γ", "least_direct_gap_eV": 1.1, "numerical_error_eV": 0.06, "quasiparticle_weight_at_valence_top": 0.76, "quasiparticle_weight_at_conduction_bottom": 0.78, "gap_between_the_same_states_in_r²SCAN_eV": 0.77, "gap_between_the_same_states_with_bare_exchange_eV": 5.3, "band_gap_with_spin_orbit_eV": 1.0, "least_direct_gap_with_spin_orbit_eV": 1.0}, "structure": {"cell": {"a": 5.972}, "sites": [["In", "3c", 0, 0.5, 0.5], ["Al", "1a", 0, 0, 0], ["As", "4e", 0.2391, 0.2391, 0.2391]], "relaxed_in": "r²SCAN+rVV10", "starting_structure": "an ordered model of a disordered alloy, made by putting other elements into a structure from the Materials Project or the Crystallography Open Database and relaxing it with the learned potential PET-OMat"}, "ground_state": {"method": "r²SCAN+rVV10", "program": "dft", "energy_above_hull_meV_per_atom": 8, "band_gap_eV": 0.75, "magnetic_order": "none"}, "notes_on_the_results": {"notes": ["G₀W₀ starts from r²SCAN without rVV10, whose gap on this structure is 0.77 eV.", "On 125 k-points, with the screening and the empty bands cut off at 100 eV, G₀W₀'s gap is an unconverged 1.14 eV. Extrapolating the mesh, from 54 and 125 points, changes that by +0.02 eV. Extrapolating the basis, by runs with harder PAW files and cutoffs of up to 260 eV on a coarser mesh, and by a remainder that is fitted to higher cutoffs in small cells, changes it by −0.06 eV. The numerical error is about ±0.06 eV, mostly from the basis."]}, "run_times": {"this_property": ["G₀W₀@r²SCAN quasiparticle energies with their ground state, 5 runs (8 atoms): from 12 s (4 k-points, 535 bands, 100 eV screening cutoff) to 73 s (4 k-points, 2,094 bands, 260 eV screening cutoff) on 4 vCPUs, summing to 3.0 min.", "G₀W₀@r²SCAN quasiparticle energies with their ground state (8 atoms, 5×5×5 k-mesh, 535 bands, 100 eV screening cutoff): 45 s on 16 vCPUs (AMD EPYC).", "r²SCAN+rVV10 single point with band energies (8 atoms, 108 k-points, bands at 15 k-points): 9 s on 4 vCPUs (AMD EPYC).", "r²SCAN single point, 2 runs (8 atoms): 5 s (54 k-points) and 7 s (256 k-points) on 4 vCPUs (AMD EPYC).", "r²SCAN single point with band energies, 2 runs (8 atoms, 108 k-points): 5 s (bands at 3 k-points) and 12 s (bands at 51 k-points) on 4 vCPUs (AMD EPYC).", "r²SCAN+SOC single point with band energies (8 atoms, 5×5×5 k-mesh, with a search for the band edges over many further k-points): 10 s on 16 vCPUs (AMD EPYC).", "Together these used 29 vCPU-minutes."]}}